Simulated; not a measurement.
{"formula": "CaMn16O32", "space_group": "Pm", "property": "relaxed structure and formation energy", "method": {"name": "r²SCAN+U (U = 1.7 eV on Mn)", "program": "dft", "known_error": "On oxides and halides with a U in our tests, it missed measured formation enthalpies by 0.03 eV per atom and volumes by 1% on average. Its competing phases and elements may have used any of our builds. Put on one zero, their energies agreed within 0.13 meV per atom in nine of ten, but about one magnetic run in fifty ended in another state."}, "notes": ["The hull is built from a list of measured and predicted phases of these elements, in the same method. Most of those were relaxed by a learned potential and then loosely by DFT, which in a few left the potential's cell as it was.", "The energies of the metals with a U, and of O₂, F₂ and Cl₂, each have a shift that is fitted to measured formation enthalpies.", "A label such as Mn1 counts that element's sites, in the structure's order.", "The formation energy is relative to fcc Ca, Mn's fitted energy and O₂'s fitted energy.", "Our list of phases has no other structure of this formula, so none was compared.", "The relaxed crystal is itself among the listed phases, one from the Materials Project.", "In our tests on oxides, the gap in r²SCAN with a U missed measured ones by 0.5 eV on average, and was about as often too wide as too narrow.", "r²SCAN+U can choose the wrong magnetic order, or give one to a crystal that really has none."], "caution": "Some of these results are doubtful; see the notes after them.", "structure": {"cell": {"a": 9.418, "b": 5.78, "c": 9.962, "beta": 91.09}, "sites": [["Ca", "1a", -0.0123, 0, 0.0201], ["Mn", "1a", 0.155, 0, 0.4112], ["Mn", "1a", 0.3263, 0, 0.9229], ["Mn", "1a", 0.6676, 0, 0.2164], ["Mn", "1a", 0.8361, 0, 0.7278], ["Mn", "1b", 0.1517, 0.5, 0.4099], ["Mn", "1b", 0.3209, 0.5, 0.9305], ["Mn", "1b", 0.67, 0.5, 0.2135], ["Mn", "1b", 0.8428, 0.5, 0.7375], ["Mn", "2c", 0.1664, 0.2492, 0.7216], ["Mn", "2c", 0.3419, 0.2501, 0.237], ["Mn", "2c", 0.6499, 0.2477, 0.9055], ["Mn", "2c", 0.8259, 0.249, 0.4218], ["O", "1a", 0.0366, 0, 0.7149], ["O", "1a", 0.2984, 0, 0.7335], ["O", "1a", 0.3077, 0, 0.1153], ["O", "1a", 0.3496, 0, 0.362], ["O", "1a", 0.6431, 0, 0.7787], ["O", "1a", 0.6855, 0, 0.0278], ["O", "1a", 0.6936, 0, 0.4051], ["O", "1a", 0.9553, 0, 0.4166], ["O", "1b", 0.0393, 0.5, 0.7205], ["O", "1b", 0.2958, 0.5, 0.74], ["O", "1b", 0.3127, 0.5, 0.1184], ["O", "1b", 0.3474, 0.5, 0.3624], ["O", "1b", 0.6473, 0.5, 0.7824], ["O", "1b", 0.6767, 0.5, 0.0256], ["O", "1b", 0.6944, 0.5, 0.4031], ["O", "1b", 0.9555, 0.5, 0.422], ["O", "2c", 0.1457, 0.2477, 0.2822], ["O", "2c", 0.1757, 0.2508, 0.53], ["O", "2c", 0.1783, 0.2286, 0.9122], ["O", "2c", 0.4567, 0.2368, 0.9253], ["O", "2c", 0.5394, 0.2504, 0.216], ["O", "2c", 0.8028, 0.2471, 0.2231], ["O", "2c", 0.8164, 0.2464, 0.6085], ["O", "2c", 0.8502, 0.2324, 0.8667]], "relaxed_in": "r²SCAN+U (U = 1.7 eV on Mn)", "before_relaxation": {"source": "a calculated one from the Materials Project", "space_group": "Pm", "cell": {"a": 9.854, "b": 5.907, "c": 9.973, "beta": 90.01}, "sites": [["Ca", "1a", 0, 0, 0], ["Mn", "1a", 0.1492, 0, 0.4067], ["Mn", "1a", 0.333, 0, 0.9195], ["Mn", "1a", 0.6633, 0, 0.2205], ["Mn", "1a", 0.84, 0, 0.7294], ["Mn", "1b", 0.1474, 0.5, 0.4052], ["Mn", "1b", 0.3252, 0.5, 0.9264], ["Mn", "1b", 0.6656, 0.5, 0.2182], ["Mn", "1b", 0.8493, 0.5, 0.74], ["Mn", "2c", 0.1655, 0.2493, 0.7222], ["Mn", "2c", 0.3456, 0.25, 0.2383], ["Mn", "2c", 0.649, 0.2485, 0.905], ["Mn", "2c", 0.8297, 0.2494, 0.4186], ["O", "1a", 0.0387, 0, 0.7385], ["O", "1a", 0.2951, 0, 0.727], ["O", "1a", 0.323, 0, 0.1147], ["O", "1a", 0.3427, 0, 0.3658], ["O", "1a", 0.6497, 0, 0.7753], ["O", "1a", 0.6689, 0, 0.0283], ["O", "1a", 0.7001, 0, 0.4115], ["O", "1a", 0.955, 0, 0.4021], ["O", "1b", 0.0429, 0.5, 0.7359], ["O", "1b", 0.2933, 0.5, 0.7337], ["O", "1b", 0.3239, 0.5, 0.1174], ["O", "1b", 0.3412, 0.5, 0.3662], ["O", "1b", 0.6568, 0.5, 0.7784], ["O", "1b", 0.6672, 0.5, 0.0269], ["O", "1b", 0.7004, 0.5, 0.4097], ["O", "1b", 0.9543, 0.5, 0.4043], ["O", "2c", 0.1506, 0.2473, 0.2758], ["O", "2c", 0.1635, 0.251, 0.5283], ["O", "2c", 0.1891, 0.2325, 0.9167], ["O", "2c", 0.4556, 0.2464, 0.9128], ["O", "2c", 0.5397, 0.251, 0.2309], ["O", "2c", 0.7951, 0.2472, 0.2209], ["O", "2c", 0.8321, 0.2476, 0.6093], ["O", "2c", 0.8481, 0.2322, 0.8707]]}}, "values": {"formation_energy_eV_per_atom": -1.92, "energy_above_hull_meV_per_atom": 13, "band_gap_eV": 0.25, "density_g_per_cm3": 4.38, "volume_Å3_per_atom": 11.07, "magnetic_order": "antiferromagnetic", "kind_of_order_is_decided_in_this_method": true, "net_moment_μB_per_formula_unit": 0.0, "dimensions_of_bonding": 3, "is_polar": true, "nearest_neighbours_Å": {"Mn–O": 1.84, "Ca–O": 2.4}, "neighbours": {"Ca": "11 O (4 at 2.40 to 2.49 and 7 at 2.85 to 3.31 Å) and 1 Mn at 3.22 Å [2 more O at 3.97 to 4.00 Å]", "Mn1, Mn2, Mn3, Mn4, Mn5, Mn7, Mn9, Mn10, Mn11 and Mn12": "6 O at 1.84 to 1.99 Å [MnO₆ octahedron, angles 79 to 101°]", "Mn6": "6 O at 1.87 to 2.07 Å [MnO₆ octahedron, uneven bonds, angles 80 to 100°]", "Mn8": "6 O at 1.86 to 2.01 Å [MnO₆ octahedron, angles 81 to 100°]", "O1, O2, O4, O5, O7, O8, O10, O13, O14, O15, O18, O20, O21 and O23": "3 Mn at 1.84 to 1.99 Å", "O3 and O6": "3 Mn at 1.89 to 1.93 Å and 1 Ca at 2.85 to 3.14 Å", "O9, O11 and O16": "3 Mn at 1.85 to 1.90 Å", "O12": "3 Mn at 1.91 Å", "O17 and O22": "3 Mn at 1.91 to 1.99 Å and 1 Ca at 3.05 to 3.31 Å", "O19 and O24": "3 Mn at 1.90 to 2.07 Å and 1 Ca at 2.40 to 2.49 Å"}, "shortest_distances_of_other_pairs_Å": {"Mn–Mn": 2.86}, "lowest_mixture_of_other_formulas": [{"formula": "MnO2", "space_group": "P4_2/mnm", "share_of_atoms": 0.735, "formation_energy_eV_per_atom": -1.836, "structure_is_from": "the Materials Project"}, {"formula": "Mn5O8", "space_group": "C2/m", "share_of_atoms": 0.133, "formation_energy_eV_per_atom": -1.976, "structure_is_from": "the Materials Project"}, {"formula": "Ca2Mn3O8", "space_group": "C2/m", "share_of_atoms": 0.133, "formation_energy_eV_per_atom": -2.432, "structure_is_from": "the Materials Project"}], "energy_above_that_mixture_meV_per_atom": 13}, "notes_on_the_results": {"notes": ["DFT reaches this structure both by itself and after a learned potential has taken the relaxation's first steps. No distortion of lower symmetry was looked for, except any that an order of spins or orbitals brings, so the crystal may be unstable against one.", "Through its 11 O, Ca shares faces with 3 Mn, edges with 7 Mn, and corners with 10 Mn. Through its 6 O, each Mn shares a face with 0 to 1 Ca, edges with 0 to 1 Ca and 4 Mn, and corners with 0 to 2 Ca and 4 Mn (Mn–O–Mn 128 to 133°).", "Occupations of the d shells' natural orbitals, out of 1 for each spin, with U = 1.7 eV on Mn: Mn1, majority 0.99 × 3, 0.49 × 2 and minority 0.32 × 2, 0.14, 0.13, 0.10; Mn2, majority 0.99 × 3, 0.48, 0.47 and minority 0.34, 0.31, 0.14 × 2, 0.12; Mn3, majority 0.99 × 3, 0.51, 0.48 and minority 0.33, 0.32, 0.13 × 2, 0.10; Mn4, majority 0.99 × 3, 0.54, 0.49 and minority 0.31 × 2, 0.14, 0.12, 0.10. Other sites are left out.", "The electrons with a U may settle in several states, and this is the lowest that a search found in this cell.", "Whether the band gap is direct is left open, since the calculated cell, of 98 atoms, is nearly 8 copies of a smaller one, whose bands it folds together."]}, "run_times": {"relaxation_and_ground_state": ["The learned potential PET-OMat, first guess at the structure, which DFT may not use (49 atoms): 20 s on 4 vCPUs (Intel Xeon).", "r²SCAN+U single point, 12 runs (49 atoms, 18 k-points, spin-polarised): 69 s to 3.8 min each on 4 vCPUs, summing to 26 min.", "r²SCAN+U single point, 70 runs (spin-polarised): from 25 s (98 atoms, 6 k-points, light settings) to 7.8 min (98 atoms, 96 k-points) on 16 vCPUs, summing to 2.1 h.", "r²SCAN+U search for the lowest filling of the orbitals, 2 runs (49 atoms, spin-polarised, light settings): 3.3 min (4 k-points) and 3.8 min (9 k-points) on 4 vCPUs (Intel Xeon 6975P-C).", "r²SCAN+U search for the lowest filling of the orbitals (98 atoms, 4 k-points, spin-polarised, light settings): 1.7 min on 16 vCPUs (Intel Xeon).", "r²SCAN+U relaxation, 8 runs (spin-polarised): from 1.7 min (49 atoms, 72 k-points, 8 steps) to 14 min (98 atoms, 40 k-points, 9 steps) on 16 vCPUs, summing to 53 min.", "r²SCAN+U relaxation (49 atoms, 24 k-points, spin-polarised, 7 steps): 8 s on one H100 GPU.", "r²SCAN+U single point with band energies, 2 runs (98 atoms, 96 k-points, spin-polarised): 8.1 min (bands at 96 k-points) and 22 min (bands at 43 k-points) on 16 vCPUs.", "Together these used 58 vCPU-hours and 8 s of an H100."]}}